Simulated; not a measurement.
{"formula": "C12H14CuO7P2", "space_group": "C2/c", "property": "magnetic ground state among collinear orders", "method": {"name": "r²SCAN+rVV10", "program": "dft", "known_error": "On insulators without a U in our tests, it told rightly whether a magnet has a net moment or is an antiferromagnet in 124 of 135, missed measured ordered moments by 0.4 μB on average, and gave an order to 9 of 22 that really have none. Its competing phases and elements may have used any of our builds. Put on one zero, their energies agreed within 0.13 meV per atom in nine of ten, but about one magnetic run in fifty ended in another state."}, "notes": ["The moments are spins alone, and a site's is that within a sphere whose radius is about 0.4 of its atom's shortest bond.", "A label such as O3 counts that element's sites, in the structure's order.", "r²SCAN binds monovalent Cu in oxides too weakly against divalent Cu and the metal, by about 0.1 eV for each Cu atom in our test against measurement. So it makes Cu₂O unstable against CuO and Cu, though the real one is stable.", "Without a U, the gap in r²SCAN+rVV10 of a compound with moments on an open d shell can be several times too narrow."], "caution": "Some of these results are doubtful; see the notes after them.", "structure": {"cell": {"a": 31.283, "b": 5.812, "c": 7.645, "beta": 98.97}, "sites": [["Cu", "4a", 0, 0, 0], ["H", "8f", 0.0255, 0.2619, 0.2716], ["H", "8f", 0.0556, 0.3775, 0.5101], ["H", "8f", 0.1122, 0.0549, 0.1931], ["H", "8f", 0.1429, 0.4099, 0.4583], ["H", "8f", 0.189, 0.1084, 0.1661], ["H", "8f", 0.22, 0.5339, 0.9351], ["H", "8f", 0.2433, 0.1861, 0.7873], ["C", "8f", 0.1226, 0.27, 0.8288], ["C", "8f", 0.1359, 0.0727, 0.7476], ["C", "8f", 0.1531, 0.4361, 0.8962], ["C", "8f", 0.1792, 0.0433, 0.7322], ["C", "8f", 0.1965, 0.4048, 0.8816], ["C", "8f", 0.2095, 0.2094, 0.799], ["P", "8f", 0.0661, 0.3122, 0.8374], ["O", "4e", 0, 0.1578, 0.25], ["O", "8f", 0.0405, 0.2779, 0.6534], ["O", "8f", 0.0523, 0.1595, 0.9796], ["O", "8f", 0.0634, 0.4261, 0.3856]], "relaxed_in": "r²SCAN+rVV10", "starting_structure": "a measured one from the Crystallography Open Database"}, "values": {"magnetic_order": "antiferromagnetic", "kind_of_order_is_decided_in_this_method": true, "net_moment_μB_per_formula_unit": 0.0, "site_moments_μB": {"Cu": [0.72, -0.72], "O3": [0.05, -0.05]}, "list_of_orders": [{"order": "spins opposed in all of the Cu–Cu pairs at 3.82 Å, all at 5.82 Å and half at 15.78 Å", "energy_meV_per_magnetic_atom": -5.9}, {"order": "spins opposed in all of the Cu–Cu pairs at 3.82 Å, none at 5.82 Å and none at 15.78 Å", "energy_meV_per_magnetic_atom": -5.8}, {"order": "the ground state's order (spins opposed in all of the Cu–Cu pairs at 3.82 Å, none at 5.82 Å and all at 15.78 Å)", "energy_meV_per_magnetic_atom": -5.8}, {"order": "spins opposed in half of the Cu–Cu pairs at 3.82 Å, all at 5.82 Å and half at 15.78 Å", "energy_meV_per_magnetic_atom": -2.9}, {"order": "parallel spins", "energy_meV_per_magnetic_atom": 0}]}, "ground_state": {"method": "r²SCAN+rVV10", "program": "dft", "energy_above_hull_meV_per_atom": 132}, "notes_on_the_results": {"notes": ["By their coarse meshes of k-points, the list's energies can be several meV off.", "Its volume ends 6% smaller than in the measured structure from which it began. The calculation leaves out thermal and zero-point expansion.", "Spins are opposed in all of the Cu–Cu pairs at 3.82 Å. The spins form alternating (001) layers, 3.8 Å apart.", "This is the lowest state found from nine collinear starts. The list's distances and energies, per Cu, are from rougher runs with fewer k-points, on the structure relaxed from parallel spins. With the two compared states relaxed and with the full k-points, this state lies 6.1 meV per Cu below parallel spins. The list leaves out further states, from −2.9 up."]}}